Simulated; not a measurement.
{"formula": "C2P4O4S4F4", "space_group": "P2/c", "property": "Bader charges", "method": {"name": "r²SCAN+rVV10, with Bader's analysis of the density", "program": "our DFT code", "known_error": "In our tests on over 100 crystals, our DFT code's and VASP's mean charges of an element differed by 0.01 e in the median, and by about 0.3 e at most, in perchlorates, where our DFT code's match a calculation with all the electrons."}, "notes": ["A Bader charge is not an oxidation state: in a salt it's usually smaller, and in an alloy it also counts how the atoms share the space.", "Our own script averages the atoms' charges, and gives any maximum of the density on a bond between two like atoms of a non-metal or metalloid to those atoms.", "The remaining notes are on the crystal's structure and ground state.", "In a crystal of molecules, the gap in r²SCAN+rVV10 was typically 35 to 45% narrower than by G₀W₀ in our tests."], "structure": {"cell": {"a": 8.189, "b": 6.322, "c": 13.625, "beta": 114.84}, "sites": [["C", "4g", 0.2693, 0.2384, 0.3206], ["P", "4g", 0.1279, 0.4138, 0.365], ["P", "4g", 0.1324, 0.0643, 0.2029], ["O", "2e", 0, 0.5192, 0.25], ["O", "2e", 0, 0.9586, 0.25], ["O", "4g", 0.0038, 0.2394, 0.1191], ["S", "4g", 0.2455, 0.398, 0.9794], ["S", "4g", 0.2545, 0.1215, 0.6497], ["F", "4g", 0.3726, 0.1139, 0.4045], ["F", "4g", 0.3767, 0.3621, 0.2919]], "relaxed_in": "r²SCAN+rVV10", "starting_structure": "a measured one from the Crystallography Open Database"}, "values": {"mean_charges_e": {"C": 0.29, "P": 3.02, "O": -1.58, "S": -0.93, "F": -0.66}, "mean_basin_volumes_Å3": {"C": 6.9, "P": 5.9, "O": 14.8, "S": 37.8, "F": 16.0}}, "ground_state": {"method": "r²SCAN+rVV10", "program": "our DFT code", "energy_above_hull_meV_per_atom": 358, "magnetic_order": "none"}, "notes_on_the_results": {"notes": ["The basins leave out 2% of the cell, where the density is under 0.001 electrons per bohr³."]}, "run_times": {"this_property": ["Our DFT code, r²SCAN+rVV10 single point with Bader charges (36 atoms, 60 k-points): 34 s on 16 vCPUs (AMD EPYC)."]}}